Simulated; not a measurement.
{"what": "The passage of one Mo atom through monolayer 1H-WSe₂ with two neighbouring Se vacancies in the upper face.", "series": ["Metals through monolayer 1H-WSe₂ with two neighbouring Se vacancies in the upper face (the metal changes)", "Mo through openings in monolayer 1H-WSe₂ (the opening changes)"], "method": "Plane-wave PAW DFT in our DFT code, with a smooth cutoff about 450 eV, Gaussian smearing of 0.01 eV, a dipole correction and a search for lower electronic states at each minimum and top. Structures, and every value that names no other method, are from r²SCAN+rVV10 on Γ alone, at its own lattice constant. The values of HSE06+rVV10, rev-vdW-DF2, RPBE are single points at those structures, and not their own minima or saddles. HSE06's rVV10 has our DFT code's own fitted damping. RPBE has no dispersion. Each value under energies includes the change that r²SCAN+rVV10 gave on a Γ-centred 3×3 k-mesh. The periodic cell is neutral, with one guest, and the sheet free-standing, with no substrate, metal film or field. Energies are static, with no zero-point or thermal terms, and with collinear spin and no spin–orbit coupling.", "search": "The learned potential PET-MAD-S 1.6 proposed the structures: it dropped the atom on up to ten spots of each face (or of one, where they're alike) and put it at 16 random places in the sheet, all within 2.3 Å of the defect's middle, and relaxed 14 ways through, of which 2 had their minima relaxed in DFT. The minima and tops given here were then relaxed in r²SCAN+rVV10, with every atom free and the cell fixed, the tops by a climbing elastic band. The atom was also dropped into the widest channel, and straight over the potential's best landing, in r²SCAN+rVV10 itself. The path is the lowest over all those hops, which may be joined through copies by symmetry. Hops that looked far lower than the highest weren't climbed. No path was tried on which the atom stays behind in place of one of the sheet's, so a lower route may exist.", "lab_check": "The barriers are unchecked, as we found no measured one for a metal's passage through a known opening. Against related measurements, mostly on supported sheets or bulk crystals, r²SCAN+rVV10 missed two of our marks. Taking a top under the free atom's energy plus 0.3 eV as passable, it gave 4 of 5 reported outcomes (3 of them inferred with DFT's help), but not the only one that was blocked, Au at bilayer silica. For K on graphene it gave a binding 46% (0.46 eV) stronger, and a height just over 7% lower, than those on graphite, against marks of 25% and 7%. It met our marks on 6 bond lengths in graphene's holes (1.2% off on average; 4 are EXAFS fits of N-doped carbon powders) and on adatoms' sites and magnetism (5 of 6 right, but not Co's site).", "known_errors": "The search can miss a lower path or minimum. A second one, with other random starts and twice the effort, moved 5 of 58 random cases' barriers by over 0.1 eV: one down by 0.4 eV (53%), and four up by 8 to 14%. Another learned potential led DFT to a barrier over 0.1 eV lower in 2 of 27 (by 4 to 5%), and to such a deeper minimum in 1 of 28 (by 7% of its binding). Cells about twice as large moved 10 barriers by 0.05 eV on average (1.5% of their mean, but 45% of the smallest), and their binding energies by up to 7%, though the cases that depend most on the k-mesh weren't among them. In 4 cases VASP, on the same structures, differed by up to 0.02 eV in the barrier (at most 8%) and up to 0.13 eV in the binding energy (29% of that one).", "definitions": "A minimum counts if the guest has pulled none of the sheet's atoms from its place and lies within 3.1 Å of the defect's axis, or else only where no other was found. A landing is the lowest such one that an atom dropped from that side relaxed into, which can lie within the sheet, or at which the proposed paths stopped at over 2.2 Å from the middle on that side, if the way from there has the same top. A barrier is the path's top over that landing, so it leaves out the energy to get away again afterwards. The binding energy is the free atom's and the empty sheet's, less that of the deepest minimum that counts, which needn't lie on the path. A height is over the sheet's middle plane, as that lies about the atom. The solid metal is bcc Mo.", "doubts": ["Some of these results are doubtful; see the notes after them."], "empty_sheet": {"cell": "W27Se52", "unstrained_lattice_constant_A": 3.299, "faces_are_alike": false, "widest_straight_channel_radius_to_the_nuclei_A": 1.67, "cell_moment_muB": {"r²SCAN+rVV10": 0.0, "HSE06+rVV10": 0.0, "rev-vdW-DF2": 0.0, "RPBE": 0.0}, "highest_filled_and_lowest_empty_level_from_the_upper_vacuum_eV": {"r²SCAN+rVV10": [-5.39, -4.25], "HSE06+rVV10": [-5.62, -4.1]}, "about": "This is the lowest form that was found from starts near the plain cut. One whose atoms have hopped to other sites could be lower.", "largest_move_as_the_opening_relaxed_A": 0.35}, "free_atom_moment_muB": {"r²SCAN+rVV10": 6.0, "HSE06+rVV10": 6.0, "rev-vdW-DF2": 6.0, "RPBE": 6.0}, "outcome": "On the way from below the atom meets a trap, out of which it has to climb about 1.5 eV in r²SCAN+rVV10, more than the barrier from that side. A negative barrier means that those single points put the top's structure under the landing's, so that they show no barrier at that structure. In r²SCAN+rVV10 the cell's moment is 0 μB at the upper landing and 4 at the top, so the barrier assumes that the spin changes freely on the way.", "energies": {"barrier_from_above_eV": {"r²SCAN+rVV10": 3.53, "HSE06+rVV10": 3.57, "rev-vdW-DF2": 3.68, "RPBE": 3.44}, "barrier_from_below_eV": {"r²SCAN+rVV10": 0.24, "HSE06+rVV10": 0.43, "rev-vdW-DF2": -0.23, "RPBE": 0.09}, "binding_energy_eV": {"r²SCAN+rVV10": 4.13, "HSE06+rVV10": 4.15, "rev-vdW-DF2": 4.9, "RPBE": 3.71}, "top_over_the_free_atom_eV": {"r²SCAN+rVV10": -0.6, "HSE06+rVV10": -0.58, "rev-vdW-DF2": -1.22, "RPBE": -0.27}, "deepest_minimum_over_the_solid_metal_eV": {"r²SCAN+rVV10": 1.86}, "top_over_the_solid_metal_eV": {"r²SCAN+rVV10": 5.39}, "deepest_minimum_over_an_adatom_on_the_perfect_sheet_eV": {"r²SCAN+rVV10": -3.41, "HSE06+rVV10": -3.39, "rev-vdW-DF2": -4.07, "RPBE": -3.46}, "top_over_an_adatom_on_the_perfect_sheet_eV": {"r²SCAN+rVV10": 0.12, "HSE06+rVV10": 0.18, "rev-vdW-DF2": -0.39, "RPBE": -0.02}}, "agreement": {"barrier_from_above": "The 4 functionals span 0.24 eV (7% of r²SCAN+rVV10's value), and agree on the sign.", "binding_energy": "The 4 functionals span 1.19 eV (29% of r²SCAN+rVV10's value), and agree on the sign.", "top_over_the_free_atom": "The 4 functionals span 0.95 eV (158% of r²SCAN+rVV10's value), and agree on the sign."}, "rates": {"about": "log₁₀ of the passages a second of an atom at the upper landing, by Arrhenius's law with an assumed, and not calculated, attempt frequency of 10¹³ per second. It leaves out getting away on the far side, and the atom's leaving by easier ways.", "at_100_C": {"r²SCAN+rVV10": -34.7, "HSE06+rVV10": -35.2, "rev-vdW-DF2": -36.7, "RPBE": -33.5, "spread_in_decades": 3.2}, "at_400_C": {"r²SCAN+rVV10": -13.4, "HSE06+rVV10": -13.7, "rev-vdW-DF2": -14.6, "RPBE": -12.8, "spread_in_decades": 1.8}}, "landing_from_above": {"height_A": 1.77, "nearest_neighbours_A": {"W": [2.38, 2.51, 2.85], "Se": [2.59, 2.83]}, "guest_hirshfeld_moment_muB": 0.0, "guest_bader_charge_e": 0.36, "largest_move_of_a_sheet_atom_A": 0.17, "cell_moment_muB": {"r²SCAN+rVV10": 0.0, "HSE06+rVV10": 0.0, "rev-vdW-DF2": 0.0, "RPBE": 0.0}, "highest_filled_and_lowest_empty_level_from_the_upper_vacuum_eV": {"r²SCAN+rVV10": [-4.83, -4.11], "HSE06+rVV10": [-5.07, -3.89]}}, "landing_from_below": {"height_A": -3.53, "nearest_neighbours_A": {"Se": [2.68, 2.68, 2.71]}, "guest_hirshfeld_moment_muB": 4.55, "guest_bader_charge_e": 0.57, "largest_move_of_a_sheet_atom_A": 0.1, "cell_moment_muB": {"r²SCAN+rVV10": 6.0, "HSE06+rVV10": 6.0, "rev-vdW-DF2": 6.0, "RPBE": 6.0}, "highest_filled_and_lowest_empty_level_from_the_upper_vacuum_eV": {"r²SCAN+rVV10": [-4.6, -4.21], "HSE06+rVV10": [-4.83, -4.08]}}, "top_of_the_path": {"height_A": -2.62, "nearest_neighbours_A": {"Se": [2.37, 2.44, 2.44], "W": [2.62]}, "guest_hirshfeld_moment_muB": 2.51, "guest_bader_charge_e": 0.77, "sheet_bonds_opened": ["Se–W from 2.51 to 3.20 Å"], "largest_move_of_a_sheet_atom_A": 0.58, "cell_moment_muB": {"r²SCAN+rVV10": 2.0, "HSE06+rVV10": 2.0, "rev-vdW-DF2": 2.0, "RPBE": 2.0}, "highest_filled_and_lowest_empty_level_from_the_upper_vacuum_eV": {"r²SCAN+rVV10": [-4.86, -4.65], "HSE06+rVV10": [-5.1, -4.47]}, "energy_of_bending_the_sheet_alone_eV": 2.06}, "path": {"about": "From above to below, in r²SCAN+rVV10, without the finer mesh. Energies count from the landing from above, and the images' include the smearing's entropy.", "steps": [{"minimum_eV": 0.0, "height_A": 1.77, "nearest_neighbours_A": {"W": [2.38, 2.51, 2.85], "Se": [2.59, 2.83]}}, {"hop": "climbed", "top_eV": 1.86, "images_height_A": [1.77, 1.29, 0.97, 0.32, 0.18, -0.23, -0.53, -0.35, -0.26], "images_eV": [0.0, 1.1, 0.94, 1.89, 1.66, 1.36, 1.09, 1.13, 0.38], "images_cell_moment_muB": [0, 0, 0, 0, 0, 0, 0, 0, 0], "its_dips_relaxed": [{"minimum_eV": 0.82, "height_A": 1.01, "nearest_neighbours_A": {"W": [2.46, 2.57, 2.64], "Se": [2.53, 2.76, 2.9]}}]}, {"minimum_eV": 0.38, "height_A": -0.26, "nearest_neighbours_A": {"W": [2.36, 3.13, 3.17, 3.18, 3.31, 3.32, 3.33], "Se": [2.5, 2.51, 2.56, 2.58]}}, {"hop": "climbed", "top_eV": 1.82, "images_height_A": [-0.26, -0.66, -1.09, -1.43, -1.5], "images_eV": [0.38, 0.57, 1.55, 1.82, 1.82], "images_cell_moment_muB": [0.0, 0.0, 0.0, 2.0, 2.0]}, {"minimum_eV": 1.82, "height_A": -1.5, "nearest_neighbours_A": {"W": [2.24, 3.16, 3.16], "Se": [2.4, 2.4, 2.46]}}, {"hop": "climbed", "top_eV": 3.5, "images_height_A": [-1.5, -1.63, -1.87, -2.2, -2.62, -3.53], "images_eV": [1.82, 2.03, 3.01, 3.22, 3.5, 3.26], "images_cell_moment_muB": [2.0, 2.0, 2.0, 2.0, 4.0, 6.0]}, {"minimum_eV": 3.26, "height_A": -3.53, "nearest_neighbours_A": {"Se": [2.68, 2.68, 2.71]}}], "crosses_this_far_from_the_axis_A": 1.8}, "structures": {"about": "Cartesian positions in Å, from r²SCAN+rVV10, of the guest and of 24 of the sheet's atoms about its way.", "cell": [[14.846, 8.572, 0.0], [-14.846, 8.572, 0.0], [0.0, 0.0, 17.0]], "empty": ["W 2.30 -0.55 -0.15", "Se 3.95 -1.41 1.60", "Se 4.11 -1.41 -1.70", "Se -3.97 1.44 1.63", "Se -4.11 1.45 -1.69", "W -0.72 -0.41 -0.25", "Se 0.80 -1.45 -1.93", "W -2.35 2.32 -0.11", "Se -0.86 1.42 -1.93", "Se -2.41 4.18 1.62", "Se -2.49 4.28 -1.70", "W 0.68 2.27 -0.15", "Se 2.18 1.26 1.59", "Se 2.45 1.41 -1.73", "Se 0.75 4.13 1.60", "Se 0.83 4.26 -1.70", "W -2.40 -3.26 -0.02", "Se -0.74 -4.16 1.63", "Se -0.80 -4.28 -1.69", "W 0.84 -3.19 -0.11", "Se 2.41 -4.18 1.62", "W -4.03 -0.44 -0.02", "Se -2.20 -1.27 1.57", "Se -2.45 -1.41 -1.76"], "landing_from_above": ["Mo -0.40 0.92 1.53", "W 2.35 -0.70 -0.09", "Se 3.99 -1.48 1.67", "Se 4.14 -1.42 -1.68", "Se -3.99 1.41 1.63", "Se -4.12 1.45 -1.69", "W -0.78 -0.42 -0.40", "Se 0.87 -1.48 -1.96", "W -2.32 2.28 -0.08", "Se -0.85 1.50 -2.00", "Se -2.39 4.18 1.63", "Se -2.48 4.29 -1.65", "W 0.70 2.38 -0.19", "Se 2.17 1.19 1.64", "Se 2.46 1.34 -1.67", "Se 0.77 4.20 1.60", "Se 0.82 4.39 -1.75", "W -2.40 -3.26 -0.06", "Se -0.71 -4.13 1.59", "Se -0.80 -4.29 -1.71", "W 0.90 -3.23 -0.15", "Se 2.43 -4.19 1.62", "W -4.08 -0.45 -0.06", "Se -2.24 -1.23 1.53", "Se -2.57 -1.49 -1.86"], "landing_from_below": ["Mo -0.89 -0.51 -3.77", "W 2.32 -0.54 -0.16", "Se 3.95 -1.40 1.60", "Se 4.13 -1.40 -1.70", "Se -3.97 1.43 1.62", "Se -4.12 1.46 -1.70", "W -0.76 -0.44 -0.32", "Se 0.86 -1.47 -1.98", "W -2.35 2.32 -0.13", "Se -0.85 1.48 -1.98", "Se -2.41 4.17 1.61", "Se -2.50 4.29 -1.70", "W 0.69 2.27 -0.16", "Se 2.19 1.26 1.58", "Se 2.47 1.43 -1.73", "Se 0.76 4.12 1.60", "Se 0.85 4.27 -1.70", "W -2.40 -3.27 -0.03", "Se -0.74 -4.15 1.62", "Se -0.80 -4.30 -1.70", "W 0.83 -3.19 -0.13", "Se 2.40 -4.17 1.61", "W -4.03 -0.44 -0.03", "Se -2.20 -1.27 1.54", "Se -2.52 -1.45 -1.82"], "top_of_the_path": ["Mo -0.99 -0.57 -2.99", "W 2.33 -0.55 -0.18", "Se 3.94 -1.41 1.61", "Se 4.18 -1.41 -1.69", "Se -3.95 1.41 1.57", "Se -4.16 1.47 -1.74", "W -0.50 -0.28 -0.43", "Se 1.06 -1.57 -2.10", "W -2.37 2.35 -0.18", "Se -0.84 1.70 -2.10", "Se -2.42 4.15 1.61", "Se -2.52 4.35 -1.70", "W 0.70 2.29 -0.18", "Se 2.16 1.25 1.58", "Se 2.51 1.45 -1.74", "Se 0.75 4.11 1.61", "Se 0.87 4.33 -1.69", "W -2.42 -3.32 -0.11", "Se -0.75 -4.12 1.57", "Se -0.80 -4.34 -1.74", "W 0.85 -3.22 -0.18", "Se 2.39 -4.17 1.61", "W -4.09 -0.43 -0.11", "Se -2.10 -1.21 1.28", "Se -2.87 -1.66 -2.07"]}, "notes_on_the_results": {"doubts": ["The top is a crossing of two electronic states, and not a smooth saddle. Other functionals would put that crossing elsewhere, so their single points there are probably too low."]}, "run_times": ["relaxation with r²SCAN+rVV10 in our DFT code (3 atoms): 8 s on 8 vCPUs (AMD EPYC).", "starting structures, relaxed by the learned potential PET-MAD-S 1.6 (79 atoms): 58 s on 4 vCPUs (AMD EPYC).", "r²SCAN+rVV10 relaxations in our DFT code, with searches for lower electronic states, 31 runs (79 to 80 atoms): 139 to 1,256 s each on 16 vCPUs (AMD EPYC, Intel Xeon).", "a search for resting places and paths, by the learned potential PET-MAD-S 1.6 (80 atoms): 1,395 s on 8 vCPUs (Intel Xeon).", "r²SCAN+rVV10 climbing elastic band in our DFT code, with a search for lower electronic states at its top, 5 runs (80 atoms): 1,263 to 2,666 s each on 16 vCPUs (AMD EPYC, Intel Xeon).", "single points in our DFT code, with searches for lower electronic states, by r²SCAN+rVV10, rev-vdW-DF2, RPBE, 5 runs (1 to 80 atoms): 29 to 2,071 s each on 16 vCPUs (AMD EPYC, Intel Xeon).", "HSE06+rVV10 single point in our DFT code, started from r²SCAN+rVV10's, with searches for lower electronic states, 3 runs (1 to 80 atoms): 16 to 59 s each on one H200.", "HSE06+rVV10 single point in our DFT code, started from r²SCAN+rVV10's, with searches for lower electronic states, 2 runs (80 atoms): 3,178 to 5,229 s each on 16 vCPUs (Intel Xeon).", "single points in our DFT code, with searches for lower electronic states, by r²SCAN+rVV10 (79 atoms): 153 s on 16 vCPUs (AMD EPYC).", "r²SCAN+rVV10 relaxation of the solid metal in our DFT code (1 atoms): 9 s on 8 vCPUs (AMD EPYC)."]}